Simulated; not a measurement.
{"formula": "Ag2CdZn3Ga2S8", "space_group": "P1", "property": "point defect", "of": {"defect": "Sr on Ag's site", "site": ["Ag", "1a", 0.4882, 0.3203, 0.515]}, "method": {"name": "HSE06 supercell at one k-point, with the atoms held where r²SCAN left them after a search in PBEsol, and corrected for its size", "program": "VASP 6.6.1, with our DFT code for the band gap and the permittivities, and pydefect 0.10.1 for the correction", "known_error": "Twenty donors' levels were 0.13 eV from measured ones on average, but the eight deeper than 0.1 eV were 0.3 off and the worst 1.2."}, "notes": ["Charges from +1 to −1 were calculated, in a supercell of 64 atoms whose images lie 12.2 Å apart. There, at one mean-value k-point, away from Γ, VASP relaxed nine defect structures with PBEsol, and then, with r²SCAN, the best at each charge that the defect held. A relaxation stops, often at its first step in the second functional, once it is predicted to gain under 4 meV more in the first or 8 meV in the second, and that gain is counted. One that runs out of steps may have up to 50 meV left. The size correction (after Kumagai and Oba) uses a static permittivity of 8.6 to 9.0 by axis. Of two sites it is on the one that is lowest at a charge of +1, by 0.09 eV in PBEsol. Its other charges were started only there, and on another site its levels may differ.", "Only the nearest neighbours are listed, so longer bonds may be left out.", "The remaining notes are on the crystal's structure and ground state.", "r²SCAN puts Cu's and Ag's filled d levels too high, so such a compound's gap is typically 0.6 to 1.1 eV too narrow, and can close."], "caution": "Some of these results are doubtful; see the notes after them.", "structure": {"cell": {"a": 6.421, "b": 6.683, "c": 7.917, "alpha": 90.15, "beta": 90.03, "gamma": 89.86}, "sites": [["Ag", "1a", 0, 0, 0], ["Ag", "1a", 0.4882, 0.3203, 0.515], ["Cd", "1a", 0.9903, 0.4999, 0.2605], ["Zn", "1a", 0.4889, 0.8412, 0.2557], ["Zn", "1a", 0.4868, 0.833, 0.7584], ["Zn", "1a", 0.9888, 0.4995, 0.7581], ["Ga", "1a", 0.4896, 0.3445, 1.0032], ["Ga", "1a", 0.985, 0.9879, 0.5137], ["S", "1a", 0.3424, 0.9647, 0.5087], ["S", "1a", 0.3532, 0.5067, 0.775], ["S", "1a", 0.3851, 0.5047, 0.2431], ["S", "1a", 0.3915, 0.0129, 0.0058], ["S", "1a", 0.8438, 0.3524, 0.9934], ["S", "1a", 0.8523, 0.8547, 0.2726], ["S", "1a", 0.8528, 0.823, 0.7412], ["S", "1a", 0.8839, 0.3138, 0.5241]], "relaxed_in": "r²SCAN", "starting_structure": "a calculated one from the Materials Project"}, "values": {"host_band_gap_eV": 2.66, "stable_charges": [1, 0], "transition_levels": [{"charges": "+1/0", "above_valence_band_eV": 2.63, "below_conduction_band_eV": 0.04, "kind": "shallow donor"}]}, "ground_state": {"method": "r²SCAN", "program": "our DFT code", "energy_above_hull_meV_per_atom": 8, "magnetic_order": "none"}, "notes_on_the_results": {"notes": ["VASP then ran HSE06 on three of the defect's structures and on the perfect cell, with the atoms held. Those are the states that were stable in r²SCAN or might become so, and the hybrid hasn't tested any other charge. The valence-band top is the perfect cell's highest level, moved by r²SCAN's step from its k-point to the true top, and the gap of 2.7 eV is HSE06's by our DFT code.", "As the Fermi level rises through the gap, the defect's charge goes from +1 to 0. (+1/0) is shallow: no deeper state of its electron was found, and a hydrogen-like model with a calculated band mass of 0.2 free-electron masses binds it by roughly 0.035 eV. No negative state was found to be stable in the gap (though the crossing (+1/−1) lies only 0.30 eV inside the conduction band).", "Counting from the valence-band top, the study from r²SCAN's energies, in the same gap, has (+1/0) shallow, about 0.035 eV from the conduction-band bottom by a hydrogen-like model.", "At a charge of +1, it has 5 S at 2.80 to 3.28 Å, where Ag had 4 S at 2.54 to 2.57 Å, and lies 0.3 Å off the site.", "In HSE06 some of the charge is in a band at a charge of 0, so that state is left out.", "At a charge of −1 the extra electrons spread widely from each of the search's usual starting structures that settled in PBEsol, whose conduction band lies too low. So three distorted starting structures were relaxed again at a k-point where that band lies 0.45 eV higher. The lowest structure that kept those electrons localised was relaxed in r²SCAN at the usual k-point, and kept them there too.", "These further numbers aren't settled. A state at a charge of 0 isn't counted, since some of the charge is in a band. If it is counted, then by HSE06's own states, at +1, 0 and −1, (+1/0) lies 0.58 eV inside the conduction band. The energy of so spread an electron depends on the cell. At its one k-point, the perfect crystal's lowest empty level lies 0.86 eV above the conduction-band bottom, and the electron gains up to 0.10 eV by exchange with itself.", "A shallow level's depth isn't the hybrid's own, since the model takes its mass and permittivity from the study in r²SCAN. HSE06 often makes so wide a gap too narrow, by a few tenths of an eV or, in the widest, by over 2 eV, so levels may lie further from one edge or both than is given, and one just inside the true gap may be missed."]}, "run_times": {"this_property": ["Our DFT code, r²SCAN single point (16 atoms, 36 k-points): 23 s on 4 vCPUs (AMD EPYC).", "Our DFT code, HSE06 single point with band energies (16 atoms, 36 k-points, bands at 1 k-point): 5.1 min on 16 vCPUs (AMD EPYC).", "Our DFT code, r²SCAN single point with band energies (16 atoms, 60 k-points, bands at 4 k-points): 17 s on 16 vCPUs (AMD EPYC).", "Our DFT code, r²SCAN DFPT Γ-point phonons, permittivity and Born charges with their ground state (16 atoms, 48 k-points, further k-points of its own for the field's response): 3.4 min on 16 vCPUs (AMD EPYC).", "pydefect, finite-size charge corrections, 14 runs: 2 to 3 s each on 4 vCPUs, summing to 29 s.", "Its runs, timed or not, include those on the perfect crystal, and the semilocal search for the defect's structures."]}}